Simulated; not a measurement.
{"formula": "LuZn3N3", "space_group": "P6_3/mmc", "property": "band gap", "method": {"name": "HSE06, without phonons or spin–orbit coupling, but for the values that name the coupling", "program": "dft", "known_error": "In our tests on 150 semiconductors to which it gave 1 to 4 eV, HSE06 missed the measured gap by 0.3 eV on average, and was up to about 1 eV too narrow in ionic ones."}, "structure": {"cell": {"a": 3.362, "c": 17.112}, "sites": [["Lu", "2a", 0, 0, 0], ["Zn", "2c", "1/3", "2/3", 0.25], ["Zn", "4f", "1/3", "2/3", 0.6317], ["N", "2d", "1/3", "2/3", 0.75], ["N", "4f", "1/3", "2/3", 0.0778]], "relaxed_in": "r²SCAN", "starting_structure": "a calculated one, made by putting other elements into a structure from the Materials Project or the Crystallography Open Database and relaxing it with the learned potential PET-OMat"}, "values": {"band_gap_eV": 1.7, "gap_type": "direct", "valence_top_at": "Γ", "conduction_bottom_at": "Γ", "least_direct_gap_eV": 1.7, "band_gap_with_spin_orbit_eV": 1.69}, "ground_state": {"method": "r²SCAN", "program": "dft", "energy_above_hull_meV_per_atom": 0, "band_gap_eV": 0.77, "magnetic_order": "none"}, "notes_on_the_results": {"notes": ["The gap with spin–orbit coupling is HSE06's, less the 0.01 eV that the coupling takes from the gap in r²SCAN on this structure."]}, "run_times": {"this_property": ["HSE06 single point (14 atoms, 128 k-points): 17 s on 16 vCPUs (Intel Xeon).", "r²SCAN+SOC single point with band energies (14 atoms, 128 k-points, with a search for the band edges over many further k-points): 25 s on 16 vCPUs (Intel Xeon).", "Together these used 11 vCPU-minutes.", "Of these, the runs added for a study of the band edges with spin–orbit coupling (methods run: r²SCAN+SOC) used 6.7 vCPU-minutes.", "A calculation may also rest on runs that weren't added for it."]}}